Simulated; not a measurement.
{"formula": "AgHg2InS4", "space_group": "Cm", "property": "Bader charges", "method": {"name": "r²SCAN+rVV10, with Bader's analysis of the density", "program": "our DFT code", "known_error": "In our tests on over 100 crystals, our DFT code's and VASP's mean charges of an element differed by 0.01 e in the median, and by about 0.3 e at most, in perchlorates, where our DFT code's match a calculation with all the electrons."}, "notes": ["Sites are numbered by element in the order of the structure's list, and are given only where an element's atoms differ by 0.05 e or more.", "A Bader charge is not an oxidation state: in a salt it's usually smaller, and in an alloy it also counts how the atoms share the space.", "Our own script averages the atoms' charges, and gives any maximum of the density on a bond between two like atoms of a non-metal or metalloid to those atoms.", "Electrons between the atoms, as in an electride, count as an atom's unless the density has a maximum there.", "The values leave out spin–orbit coupling.", "The remaining notes are on the crystal's structure and ground state.", "r²SCAN+rVV10 puts Cu's and Ag's filled d levels too high, so such a compound's gap is typically 0.6 to 1.1 eV too narrow, and can close."], "values": {"mean_charges_e": {"Ag": 0.43, "Hg": 0.58, "In": 1.34, "S": -0.73}, "charges_of_unlike_sites_e": {"S1": -0.83, "S2": -0.74, "S3": -0.77, "S4": -0.59}, "mean_basin_volumes_Å3": {"Ag": 22.4, "Hg": 24.9, "In": 19.4, "S": 26.9}}, "structure": {"cell": {"a": 15.122, "b": 4.122, "c": 7.157, "beta": 116.71}, "sites": [["Ag", "2a", 0, 0, 0], ["Hg", "2a", 0.2372, 0, 0.8821], ["Hg", "2a", 0.75, 0, 0.4318], ["In", "2a", 0.4938, 0, 0.464], ["S", "2a", 0.0462, 0, 0.6952], ["S", "2a", 0.3098, 0, 0.2952], ["S", "2a", 0.5638, 0, 0.2175], ["S", "2a", 0.8135, 0, 0.818]], "relaxed_in": "r²SCAN+rVV10", "starting_structure": "a calculated one, made by putting other elements into a structure from the Materials Project or the Crystallography Open Database and relaxing it with the learned potential PET-OMat"}, "ground_state": {"method": "r²SCAN+rVV10", "program": "our DFT code", "energy_above_hull_meV_per_atom": 42, "magnetic_order": "none"}, "run_times": {"this_property": ["Our DFT code, r²SCAN+rVV10 single point with Bader charges (8 atoms, 480 k-points): 16 s on 16 vCPUs (AMD EPYC)."]}}